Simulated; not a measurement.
{"formula": "Sc3MgIn4", "space_group": "I4/mmm", "property": "surface energy and work function", "of": {"face": "(1 1 4)", "termination": "Sc3MgIn4, with Sc3MgIn4 at 2.57 Å beneath it as cut"}, "method": {"name": "r²SCAN on a slab", "program": "dft", "known_error": "In our r²SCAN tests on four faces of Fe and Ni, work functions were 0.25 to 1.0 eV too low, and Fe's mean surface energy matched measurement; other magnets' are untested."}, "notes": ["The slab was started in the crystal's magnetic order, and no other was tried at the face.", "The surface stress is rough: in our test on one face of a metal, it went from 0.8 to 1.9 N/m with the mesh and the thickness.", "The moments are sizes, for each element's outermost atoms, however deep those lie. Each is within a sphere whose radius is about 0.4 of its atom's shortest bond, so a change in that bond at the face changes the value by that alone.", "The slab is bare and stoichiometric. A learned potential (PET-OMat) chose its cut and starting positions, from which r²SCAN relaxed it. A reconstruction may have been missed, and no other thickness was tried.", "The remaining notes are on the crystal's structure and ground state.", "r²SCAN can give a metal moments that are too large, or that the real one lacks, and can choose the wrong order."], "caution": "The crystal's structure or ground state is in some doubt; see the notes after the results.", "values": {"surface_energy_J_per_m2": 1.01, "work_function_eV": 3.95, "tensile_surface_stress_averaged_over_directions_N_per_m": 1.2, "outer_atoms_move_out_from_slab_middle_A": {"Sc": {"least": -0.1, "greatest": 0.0}, "In": 0.1, "Mg": 0.14}, "moment_within_spheres_of_topmost_atoms_μB": {"Sc": {"least": 0.12, "greatest": 0.45}}, "their_moment_within_spheres_in_the_crystal_μB": {"Sc": {"least": 0.03, "greatest": 0.38}}}, "structure": {"cell": {"a": 4.494, "c": 17.522}, "sites": [["Sc", "2a", 0, 0, 0], ["Sc", "4e", 0, 0, 0.2453], ["Mg", "2b", 0, 0, 0.5], ["In", "8g", 0, 0.5, 0.1241]], "relaxed_in": "r²SCAN", "starting_structure": "a calculated one from the Alexandria database", "slab": {"atoms": 32, "thickness_A": 10.3, "surface_cell": {"a": 6.36, "b": 11.28, "gamma": 73.6}}}, "ground_state": {"method": "r²SCAN", "program": "dft", "energy_above_hull_meV_per_atom": 23, "magnetic_order": "ferromagnetic", "kind_of_order_is_decided_in_this_method": false}, "notes_on_the_results": {"notes": ["The cut breaks 17.4 Sc–In (3.09 to 3.21 Å), 5.8 In–In (3.18 Å), 5.8 Mg–In (3.13 Å), 2.9 Sc–Mg (3.18 Å) and 2.9 Sc–Sc (3.18 Å) bonds per nm², for the two new faces together.", "The remaining notes are on the crystal's structure and ground state.", "The magnetic order is undecided, since the lowest states are too close to rank with confidence."]}, "run_times": {"this_property": ["The learned potential PET-OMat, first guess at the structure, which DFT may not use (8 atoms): 7 s on 4 vCPUs (AMD EPYC).", "The learned potential PET-OMat, screening and relaxations of candidate slabs, 3 runs (at most 96 atoms): from 33 s (1 face) to 3.6 min (14 faces) on 16 vCPUs (AMD EPYC), summing to 5.0 min.", "r²SCAN relaxation in a fixed cell, 3 runs (spin-polarised, cell with vacuum, 5 steps): from 72 s (32 atoms, 36 k-points) to 5.0 min (48 atoms, 20 k-points) on 16 vCPUs, summing to 11 min.", "r²SCAN relaxation in a fixed cell (16 atoms, 81 k-points, spin-polarised, cell with vacuum, 4 steps): 2.2 min on 4 vCPUs (Intel Xeon Platinum 8488C).", "r²SCAN single point, 4 runs (spin-polarised): from 95 s (8 atoms, 1,170 k-points) to 8.4 min (48 atoms, 42 k-points, cell with vacuum) on 16 vCPUs (Intel Xeon), summing to 20 min.", "r²SCAN single point, 3 runs (spin-polarised): from 3.7 min (16 atoms, 169 k-points, cell with vacuum) to 4.5 min (8 atoms, 1,352 k-points) on 4 vCPUs (Intel Xeon), summing to 13 min.", "r²SCAN single point (16 atoms, 630 k-points, spin-polarised): 10 s on one H100 GPU.", "Together these used 10 vCPU-hours and 10 s of an H100.", "These runs were for 4 cuts of its faces together."]}}